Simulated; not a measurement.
{"formula": "Fe3Co3Si2", "space_group": "R3m", "property": "electric field gradients and quadrupole couplings", "method": {"name": "r²SCAN", "program": "dft", "known_error": "In our tests on 74 crystals, none a known magnet or with a U, 83 quadrupole couplings lay typically 10% from the measured ones, but small ones can be far off, and in four salts with nearly degenerate d orbitals Fe's Mössbauer splittings were mostly 1.6 to 3 times too large."}, "notes": ["The gradients are for atoms at rest. Vzz is the tensor's principal value of largest size. A coupling is the size of eQVzz/h, for the isotope's tabulated quadrupole moment Q (Stone, IAEA, INDC(NDS)-0833, 2021). A site's number counts its element's sites in the structure's order.", "The gradients are those of the magnetic state, whose order, uneven filling of the orbitals or slight distortion can give a site a gradient or an asymmetry that the structure's symmetry forbids. Where it makes a site's atoms differ, the largest is given. An NQR line leaves out the hyperfine field of that order, which would split it.", "The remaining notes are on the crystal's structure and ground state.", "r²SCAN can give a metal moments that are too large, or that the real one lacks, and can choose the wrong order."], "structure": {"cell": {"a": 3.943, "c": 19.337}, "sites": [["Fe", "3a", 0, 0, 0], ["Fe", "3a", 0, 0, 0.1241], ["Fe", "3a", 0, 0, 0.4988], ["Co", "3a", 0, 0, 0.373], ["Co", "3a", 0, 0, 0.6244], ["Co", "3a", 0, 0, 0.8755], ["Si", "3a", 0, 0, 0.2483], ["Si", "3a", 0, 0, 0.7504]], "relaxed_in": "r²SCAN", "starting_structure": "a calculated one from the Materials Project"}, "values": {"sites": {"Fe1": {"Vzz_1e21_V_per_m2": -1.4, "asymmetry": 0.0}, "Fe2": {"Vzz_1e21_V_per_m2": 0.09, "asymmetry": 0.0}, "Fe3": {"Vzz_1e21_V_per_m2": 1.29, "asymmetry": 0.0}, "Co1": {"Vzz_1e21_V_per_m2": -0.35, "asymmetry": 0.0, "Vzz_axis": "along c (along its bonds to Fe and Si)", "isotope": "59Co", "quadrupole_coupling_size_MHz": 3.53, "highest_NQR_line_MHz": 0.757}, "Co2": {"Vzz_1e21_V_per_m2": -0.25, "asymmetry": 0.0, "Vzz_axis": "along c (along its bonds to Fe and Si)", "isotope": "59Co", "quadrupole_coupling_size_MHz": 2.52, "highest_NQR_line_MHz": 0.54}, "Co3": {"Vzz_1e21_V_per_m2": 0.25, "asymmetry": 0.0, "Vzz_axis": "along c (along its bonds to Fe and Si)", "isotope": "59Co", "quadrupole_coupling_size_MHz": 2.54, "highest_NQR_line_MHz": 0.545}, "Si1": {"Vzz_1e21_V_per_m2": -0.5, "asymmetry": 0.0}, "Si2": {"Vzz_1e21_V_per_m2": 0.6, "asymmetry": 0.0}}}, "ground_state": {"method": "r²SCAN", "program": "dft", "energy_above_hull_meV_per_atom": 0, "magnetic_order": "ferromagnetic"}, "notes_on_the_results": {"notes": ["By Löwdin's projections, Co1's d orbitals hold 7.94 electrons, and dxy + dx²−y² − (dxz + dyz)/2 − dz² is −0.01, with z along the axis of Vzz; Co2's d orbitals hold 7.95 electrons, and dxy + dx²−y² − (dxz + dyz)/2 − dz² is −0.01, with z along the axis of Vzz; Co3's d orbitals hold 7.96 electrons, and dxy + dx²−y² − (dxz + dyz)/2 − dz² is 0.00, with z along the axis of Vzz. These counts move charge from anions to cations, so they compare only between sites with like neighbours, and to about 0.03 electron. A positive imbalance makes Vzz more positive, but uneven p orbitals, which aren't counted, often outweigh it.", "At Fe1, Fe2, Fe3, Si1 and Si2, a coarser mesh of k-points may change the gradient by up to a quarter, or by 0.04 × 10²¹ V/m² where it is small."]}, "run_times": {"this_property": ["r²SCAN single point with electric field gradients, 2 runs (8 atoms, spin-polarised): 45 s (2,048 k-points) and 1.7 min (5,324 k-points) on 16 vCPUs (AMD EPYC).", "r²SCAN single point (8 atoms, 1,323 k-points, spin-polarised): 21 s on 16 vCPUs (AMD EPYC).", "Together these used 45 vCPU-minutes."]}}